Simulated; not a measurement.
{"formula": "Y5Si3", "space_group": "P6_3/mcm", "property": "relaxed structure and ground state", "method": {"name": "r²SCAN", "program": "ABINIT 10.8.3", "in_general": "The crystal is relaxed with density functional theory in ABINIT, a plane-wave PAW code, using r²SCAN, a meta-GGA functional, with spin. DFT starts from a learned potential's guess (PET-MAD or PET-OMat) where that lies near the starting structure, and from the starting structure too where the guess goes far. A few collinear magnetic orders are tried wherever a moment survives, and the relaxation keeps the starting symmetry unless such an order lowers it. All this is at 0 K, for perfectly ordered crystals, without zero-point energy, spin–orbit coupling, a Hubbard U or long-range dispersion forces. ABINIT's PAW files are the JTH set, which was made with PBE."}, "values": {"volume_Å3_per_atom": 24.76, "density_g_per_cm3": 4.43, "formation_energy_eV_per_atom": -0.784, "band_gap_eV": 0.0, "magnetic_order": "none"}, "structure": {"cell": {"a": 8.455, "c": 6.4}, "sites": [["Y", "4d", "1/3", "2/3", 0], ["Y", "6g", 0.2438, 0, 0.25], ["Si", "6g", 0.6063, 0, 0.25]], "relaxed_in": "r²SCAN", "starting_structure": "a calculated one from the Materials Project", "before_relaxation": {"space_group": "P6_3/mcm", "cell": {"a": 8.453, "c": 6.401}, "sites": [["Y", "4d", "1/3", "2/3", 0], ["Y", "6g", 0.2434, 0, 0.25], ["Si", "6g", 0.6061, 0, 0.25]]}}, "notes_on_the_results": {"notes": ["Relaxed Y₅Si₃: space group P6_3/mcm, 16 atoms in the primitive cell, 24.76 Å³ per atom, 4.43 g/cm³", "Neighbours: Y1 has 6 Si at 3.05 Å and 8 Y (2 at 3.20 and 6 at 3.63 Å). Y2 has 5 Si (2 at 2.91, 1 at 3.07 and 2 at 3.44 Å) and 6 Y (2 at 3.57 and 4 at 3.63 Å). Si has 9 Y (7 at 2.91 to 3.07 and 2 at 3.44 Å). The shortest Si–Si distance is 3.67 Å.", "Formation energy: −0.784 eV per atom, from hcp Y (space group P6_3/mmc, ferromagnetic in r²SCAN, unlike the real metal; the moments lower it by about 40 meV per atom) and Si (space group Fd-3m).", "Magnetism: no moments. Weak ones appear on a coarse mesh of k-points, but not on the finest.", "Band gap (r²SCAN): none, so it is a metal. The density of states at the Fermi level, averaged over about 0.1 eV, is 0.52 per eV per atom."]}, "run_times": {"this_calculation": ["ABINIT, r²SCAN single point, 5 runs (16 atoms): from 2.6 min (80 k-points, light settings) to 29 min (175 k-points, spin-polarised) on 16 vCPUs, summing to 76 min.", "The learned potential PET-OMat, finite-difference Hessian to precondition DFT's relaxation (16 atoms): 9 s on 4 vCPUs (AMD EPYC).", "ABINIT, r²SCAN relaxation (16 atoms, 80 k-points, spin-polarised, 3 steps): 41 min on 16 vCPUs (AMD EPYC).", "ABINIT, r²SCAN single point with band energies (16 atoms, 150 k-points, bands at 64 k-points): 14 min on 16 vCPUs (AMD EPYC).", "Together these used 35 vCPU-hours."]}}